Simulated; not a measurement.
{"step": "Ir(MeCp)(cod)* → Ir(cyclo[CCH2CH2CHCHCH2CH2CH])(MeCp)* + H*", "covered_by": "(MeCp)*, 1 in the cell, or 0.6 a nm²", "abbreviations": {"MeCp": "methylcyclopentadienyl, C6H7", "cod": "1,5-cyclooctadiene, C8H12"}, "face": "Ir(111)", "about": "Part of a network of reactions for the thermal atomic layer deposition of Ir on itself. The slab was cut from the crystal at rev-vdW-DF2's lattice (a = 3.859 Å), and is 11.1 Å thick, with its lowest 67% of atoms held. In rev-vdW-DF2's tests of this slab with Cl, CO and an adatom, a finer k-mesh than the energies' moved an energy of adsorption by up to 0.02 eV (1.0%), a wider cell (where the site was the same) by 0.05 eV (2.3%), and more held layers by 0.06 eV (2.9%), where the percentages are of those energies' mean size.", "method": "Plane-wave PAW DFT in our DFT code. rev-vdW-DF2 made the structures and vibrations, from starts that learned potentials proposed, and r²SCAN+rVV10, optB88-vdW and RPBE are single points on those structures. optB88-vdW is close kin to rev-vdW-DF2, so their agreement shows little. RPBE has no dispersion, so it binds large fragments too weakly, to the slab and to each other. A star marks what is adsorbed. Energies are electronic, with no zero-point energy unless they say so. PET-MAD ran with D3 dispersion. The slab is Ir150, with its lowest 100 atoms held, in a cell of 1.61 nm² by 30 Å, with a dipole correction. Its k-mesh is 2×2 shifted for structures and 3×3 shifted for energies, which are extrapolated from a Gaussian smearing of 0.2 eV. Each energy had a search for lower electronic states. rev-vdW-DF2's also tested for a magnet, and the other methods have spin only where it found one. In a bond or a structure the slab's atoms are marked (s) and the layer's (l), and z is from the slab's highest atom under the layer alone. Atoms count as bonded within 1.22 times the sum of their covalent radii plus 0.1 Å, and hollows of different stacking aren't told apart. Wavenumbers are with the slab held still, so by the reduced mass the stretch of a bond to one of its atoms is too low, by up to about half where that atom is much the lighter. The layer is held still too, so the stretch of a heavy atom's bond to one of its light atoms can be several times too low. The layer's copies are spectators, and whatever the equation names is added to them. Every structure has that same count, which stay whole on the slab but are arranged anew, and its energy is taken against the layer alone, as its own search arranged it, which needn't be the lowest way. What is added can squeeze the spectators into the rest of a small cell, which can cost more than on a wide face at this coverage. Only a metal atom that is added, bare or in a complex, may bond to spectators, and not if one of its ligands is their like. Any other bond to one counts as another species, and so as another step. Whether such a layer would form, or last at a process's temperature, isn't tested here. Each reactant and product is at its lowest found, in a cell of its own with the whole layer. But Ir(MeCp)(cod)* was sought by landing the free molecule, so a lower form may lie behind a barrier. A path may pass through such a form, and the values still count from the given one.", "the_layer_alone_in_rev-vdW-DF2": {"copies_by_their_bonds": {"C to 1 Ir (×5)": 1}}, "search": "The learned potential PET-MAD began 18 scans and 40 guesses with the bonds half made, tried tops in 80 further arrangements of the spectators, and refined the lowest. DFT tried 3 of its lowest paths, and a lower one may exist. Moves between sites, of the spectators too, are taken to be faster than the step.", "known_errors": ["Against 15 barriers of small molecules on Ru, Rh, Ir and NiAl, derived from measurements (three are those of functionals that match molecular beams, one of them RPBE), the mean absolute error was 0.41 eV (46% of the mean size) in rev-vdW-DF2, 0.50 (55%) in r²SCAN+rVV10, 0.35 (39%) in optB88-vdW and 0.16 (18%) in RPBE. On average rev-vdW-DF2 put the 7 from the gas 0.56 eV (77%) too low, the 5 splittings on the surface 0.29 eV (31%) too low and the 3 recombinations 0.28 eV (22%) too high. In rev-vdW-DF2, 29 differences between them of over 0.2 eV (0.87 on average) were 58% off, and 86% had the right sign. So rev-vdW-DF2 missed our pass mark (0.2 eV and 25%, with differences under 50% off and 85% right in sign). RPBE met it. Trends between faces are barely tested. No measured case had a halogen, a precursor or a large ligand, or was on Mo or a silicide.", "In all 26 whole reactions that were checked against tabulated enthalpies (of metal halides, carbonyls and RuO₄), all four methods put the way from the gaseous precursor to the film too far uphill, by a mean 1.6 to 1.9 eV a molecule (47% to 57% of the mean size). Their spread doesn't show this error, and how it's shared among the steps is unknown.", "That check is of clean faces. Among spectators only two values were checked, water's binding among O on Ru and CO's barrier to burning among O on Rh (with 0.44 of a layer, against the measured 0.5), and the mean absolute error was 0.18 eV (20% of the mean size) in rev-vdW-DF2, 0.33 (37%) in r²SCAN+rVV10, 0.18 (21%) in optB88-vdW and 0.27 (30%) in RPBE. These are too few for a pass.", "A lower arrangement may exist. A fragment that is no step's reactant has seldom had such a start.", "Of 161 random states and tops on covered faces, a search twice as long from another seed found one lower by over 0.1 eV for 29 (18%), by 1.12 eV at most, and only a higher one for 25. It found one for 1 of the 2 that had none.", "In 14 random cases with no spin in the narrower cells, VASP's r²SCAN+rVV10 gave the saddles' heights over their two ends within 0.008 eV of this program's on average (1.0% of their mean size), and 0.04 eV at worst."], "outcome": "The top is a saddle that was converged on DFT's forces, with a negative curvature along its mode. DFT relaxations from its two sides gave the structures before and after it. Those could stop at 0.05 eV/Å, so either may be a shelf and no true minimum.", "top_above_the_reactants_eV": {"covered": {"rev-vdW-DF2": 0.54, "r²SCAN+rVV10": 0.33, "optB88-vdW": 0.87, "RPBE": 1.98, "range": "1.65 eV, 177% of their mean size (0.54 eV without RPBE)"}, "clean": {"r²SCAN+rVV10": 0.13, "optB88-vdW": 0.55, "RPBE": 1.57}}, "top_above_the_free_molecule_eV": {"covered": {"rev-vdW-DF2": -0.62, "r²SCAN+rVV10": -1.12, "optB88-vdW": -0.49, "RPBE": 2.48, "range": "3.60 eV, 306% of their mean size (0.63 eV without RPBE)", "signs": "differ, but only by RPBE's"}, "clean": {"r²SCAN+rVV10": -1.52, "optB88-vdW": -0.82, "RPBE": 2.01}}, "rise_of_the_top_from_the_clean_face_eV": {"r²SCAN+rVV10": 0.39, "optB88-vdW": 0.33, "RPBE": 0.47, "signs": "agree"}, "rates": {"about": "By transition-state theory, at kT/h over the highest in free energy of the top and the two sides, with no tunnelling, diffusion or count of equivalent paths. Where two fragments meet, a constant is per site, and is to be multiplied by both coverages. The adsorbate's atoms vibrate harmonically on a rigid slab, with imaginary modes and those under 50 cm⁻¹ raised to that, which understates the entropy of what is loosely bound. They leave out the layer's own vibrations and the entropy of its arrangements. The products apart have no energy here, so no rise to them is counted.", "°C": [200, 300, 400], "forward": {"rev-vdW-DF2_zero_point_change_to_the_top_eV": -0.23, "rev-vdW-DF2_prefactor_over_the_top_at_300_°C_per_s": "1.4e+11", "log10_rate_constant_per_s": {"rev-vdW-DF2": [7.8, 8.4, 8.9], "r²SCAN+rVV10": [10.0, 10.3, 10.4], "optB88-vdW": [4.3, 5.6, 6.4], "RPBE": [-7.5, -4.2, -1.9], "range": [17.5, 14.5, 12.3], "range_without_RPBE": [5.7, 4.7, 4.0]}}, "from_the_gas": {"about": "Of an ideal gas that is trapped at every collision, and then either leaves or takes this step, on 15 sites a nm². It assumes a free way to where the path begins, which may be a ready hole in the layer, so the real chance may be orders of magnitude lower.", "collisions_per_site_and_s_at_10_Pa": [4100.0, 3800.0, 3500.0], "log10_chance_per_collision_if_the_way_in_is_free": {"rev-vdW-DF2": [0.0, -0.1, -0.4], "r²SCAN+rVV10": [0.0, 0.0, 0.0], "optB88-vdW": [0.0, -0.5, -1.1], "RPBE": [-30.7, -26.4, -23.4], "range": [30.7, 26.4, 23.4], "range_without_RPBE": [0.0, 0.5, 1.1]}}}, "in_rev-vdW-DF2": {"apart": {"Ir(MeCp)(cod)*": "no bond to the slab"}, "along_the_path": {"before": {"eV_against_the_top_on_the_structures_mesh": 0.0, "parting_C15–H16_Å": 1.26, "bonded": "Ir to 1 Ir; C to 1 Ir (×4); H to 1 Ir"}, "top": {"eV_against_the_top_on_the_structures_mesh": 0.0, "parting_C15–H16_Å": 1.35, "bonded": "Ir to 1 Ir; C to 1 Ir (×4); H to 1 Ir"}, "after": {"eV_against_the_top_on_the_structures_mesh": -1.02, "parting_C15–H16_Å": 2.58, "bonded": "Ir to 2 Ir; C to 1 Ir (×4); H to 2 Ir"}}, "at_the_top": {"bonds_to_the_slab_Å": {"Ir1–Ir(s)": [2.95], "C11–Ir(s)": [2.19], "C13–Ir(s)": [2.09], "C15–Ir(s)": [2.15], "H16–Ir(s)": [1.76], "C17–Ir(s)": [2.11]}, "own_bonds_Å": {"Ir1–C6": 2.4, "C2–C6": 1.49, "Ir1–C7": 2.11, "C6–C7": 1.43, "Ir1–C9": 2.19, "C7–C9": 1.45, "C9–C11": 1.49, "C6–C13": 1.5, "C11–C13": 1.52, "Ir1–C15": 2.18, "C15–H16": 1.35, "Ir1–C17": 2.31, "C15–C17": 1.48, "Ir1–H18": 1.86, "C17–H18": 1.23, "C17–C19": 1.53, "C19–C22": 1.53, "Ir1–C25": 2.16, "C22–C25": 1.51, "Ir1–C27": 2.2, "C25–C27": 1.43, "C27–C29": 1.52, "C15–C32": 1.52, "C29–C32": 1.54}, "bader_charge_e": 0.05, "bader_charges_e": {"Ir1": 0.45, "C2": 0.03, "C6": -0.05, "C7": -0.1, "C9": -0.09, "C11": -0.1, "C13": -0.09, "C15": -0.24, "C17": -0.17, "C19": 0.05, "C22": 0.05, "C25": -0.07, "C27": -0.08, "C29": 0.05, "C32": 0.06}, "work_function_eV": {"the_layer_alone": 4.93, "with_it": 3.71}, "wavenumbers_cm-1": "213i 40 55 80 100 115 129 135 168 172 189 194 203 253 278 279 299 327 341 365 377 382 453 472 500 511 586 594 597 617 644 684 718 753 777 795 820 840 847 854 871 884 894 895 928 940 942 964 978 983 988 992 998 1007 1034 1049 1080 1122 1148 1161 1176 1179 1198 1202 1216 1219 1236 1259 1270 1290 1299 1309 1319 1350 1352 1373 1384 1401 1413 1414 1432 1433 1435 1457 1789 2792 2832 2856 2895 2909 2916 2939 2950 2951 2968 2981 2999 3004 3013 3027 3062 3080", "to_the_nearest_spectators_Å": ["H20–H(l) 2.06"], "structure_Å": "Ir1 0.00 0.00 2.67; C2 3.29 -0.65 3.24; H3 3.66 -0.07 2.37; H4 4.07 -1.41 3.45; H5 3.20 0.03 4.10; C6 1.99 -1.31 2.91; C7 0.92 -1.50 3.84; H8 0.95 -1.26 4.90; C9 -0.16 -2.13 3.12; H10 -1.10 -2.45 3.59; C11 0.40 -2.82 1.93; H12 0.26 -3.92 2.00; C13 1.86 -2.40 1.89; H14 2.54 -3.23 2.19; C15 -1.76 1.03 1.89; H16 -1.62 -0.27 1.56; C17 -0.70 2.06 1.88; H18 0.44 1.59 1.82; C19 -0.68 3.12 2.98; H20 -0.24 4.03 2.56; H21 -1.72 3.38 3.25; C22 0.16 2.66 4.18; H23 1.21 2.91 3.98; H24 -0.12 3.22 5.09; C25 0.09 1.18 4.48; H26 0.91 0.83 5.12; C27 -1.13 0.43 4.51; H28 -1.12 -0.47 5.14; C29 -2.50 1.06 4.32; H30 -3.24 0.48 4.89; H31 -2.50 2.07 4.75; C32 -2.95 1.10 2.84; H33 -3.60 0.24 2.61; H34 -3.55 2.00 2.62; Ir(s) 0.92 0.17 -0.13; Ir(s) -0.43 -2.24 -0.01; Ir(s) 2.29 -2.16 -0.14; Ir(s) -1.89 0.25 -0.10; Ir(s) -0.47 2.57 -0.15; H(l) -0.43 6.08 2.51"}}, "notes": ["Ir(MeCp)(cod)* is bound differently on the clean face (C to 1 Ir), so the two faces' values are of unlike states.", "The clean face's top is no saddle.", "In RPBE the reactant lies above the free molecule at this structure, so barriers and rates from that state mean little there."], "doubts": ["The barrier to getting through the layer from the gas has no estimate here, and may be what limits this step."], "run_times": ["a search for a fragment's layers with the learned potential PET-MAD (241 atoms): 2,875 s on 16 vCPUs (AMD EPYC).", "anneals by molecular dynamics, and relaxations with a learned potential, and not DFT (163 atoms): 93 s on one shared H100.", "relaxations with a learned potential, and not DFT (163 atoms): 2 s on one shared H100.", "rev-vdW-DF2 relaxation of a slab in our DFT code, 5 runs (163 atoms): 213 to 380 s each on 16 vCPUs (AMD EPYC).", "a run of our DFT code that needed more memory, 2 runs (163 to 197 atoms): 415 to 686 s each on 16 vCPUs (AMD EPYC, Intel Xeon).", "rev-vdW-DF2 single point on a slab in our DFT code, with a search for lower electronic states, 2 runs (163 to 197 atoms): 730 to 1,495 s each on 32 vCPUs (AMD EPYC, Intel Xeon).", "a search for a fragment's poses with the learned potential PET-MAD (184 atoms): 1,918 s on 16 vCPUs (AMD EPYC).", "a search for a step's saddles with the learned potential PET-MAD, 2 runs (184 to 197 atoms): 1,335 to 3,967 s each on 16 vCPUs (AMD EPYC).", "a search for a fragment's poses among spectators with the learned potential PET-MAD (197 atoms): 756 s on 16 vCPUs (AMD EPYC).", "rev-vdW-DF2 search for a saddle and its ends in our DFT code, with the learned potential PET-MAD choosing the steps (197 atoms): 4,041 s on 16 vCPUs (Intel Xeon).", "r²SCAN+rVV10 single point on a slab in our DFT code, with a search for lower electronic states, 2 runs (163 to 197 atoms): 687 to 780 s each on 16 vCPUs (AMD EPYC).", "optB88-vdW single point on a slab in our DFT code, with a search for lower electronic states, 2 runs (163 to 197 atoms): 224 to 332 s each on 16 vCPUs (AMD EPYC).", "RPBE single point on a slab in our DFT code, with a search for lower electronic states, 2 runs (163 to 197 atoms): 198 to 277 s each on 16 vCPUs (AMD EPYC, Intel Xeon).", "rev-vdW-DF2 single point on a slab in our DFT code, with a search for lower electronic states (163 atoms): 238 s on 16 vCPUs (Intel Xeon).", "rev-vdW-DF2 force constants of an adsorbate by finite differences in our DFT code, 6 runs (197 atoms): 1,884 to 4,478 s each on 16 vCPUs (AMD EPYC, Intel Xeon)."]}